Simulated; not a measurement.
{"formula": "BaTa2O3(AsO4)2", "space_group": "R-3m", "property": "band gap", "method": {"name": "HSE06, without phonons or spin–orbit coupling, but for the values that name the coupling", "program": "dft"}, "notes": ["The change that spin–orbit coupling makes to the gap is from HSE06 made self-consistent with it."], "caution": "The crystal's structure or ground state is in some doubt; see the notes after the results.", "structure": {"cell": {"a": 5.456, "c": 28.942}, "sites": [["Ba", "3a", 0, 0, 0], ["Ta", "6c", 0, 0, 0.1305], ["As", "6c", 0, 0, 0.398], ["O", "6c", 0, 0, 0.341], ["O", "9d", 0.5, 0, 0.5], ["O", "18h", 0.1648, 0.8352, 0.0845]], "relaxed_in": "r²SCAN", "starting_structure": "a calculated one, made by putting other elements into a structure from the Materials Project or the Crystallography Open Database and relaxing it with the learned potential PET-OMat"}, "values": {"band_gap_eV": 4.42, "gap_type": "direct", "valence_top_at": "Γ", "conduction_bottom_at": "Γ", "least_direct_gap_eV": 4.42, "band_gap_with_spin_orbit_eV": 4.35, "least_direct_gap_with_spin_orbit_eV": 4.35}, "ground_state": {"method": "r²SCAN", "program": "dft", "energy_above_hull_meV_per_atom": 13, "band_gap_eV": 3.32, "band_gap_with_spin_orbit_eV": 3.24, "magnetic_order": "none"}, "notes_on_the_results": {"notes": ["The remaining notes are on the crystal's structure and ground state.", "The crystal lies 13 meV per atom above another structure of this formula, one from our own calculations in space group R-3c."], "on_the_method": {"known_error": "In our tests on 35 oxides of early transition metals to which it gave over 4 eV, HSE06's gap was always wider than the measured one, mostly an edge of absorption, by 1.0 eV on average."}}, "run_times": {"this_property": ["HSE06 single point with band energies (16 atoms, 25 k-points, bands at 4 k-points): 19 s on 16 vCPUs (AMD EPYC).", "HSE06 single point (16 atoms, 25 k-points): 14 s on 16 vCPUs (AMD EPYC).", "HSE06+SOC single point (16 atoms, 25 k-points): 77 s on 16 vCPUs (AMD EPYC).", "Together these used 29 vCPU-minutes."]}}